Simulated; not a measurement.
{"formula": "Ba3PtZn3", "space_group": "C2/m", "property": "electric field gradients and quadrupole couplings", "method": {"name": "r²SCAN", "program": "dft", "known_error": "These runs use's own PAW data, which differ from the ground state's."}, "notes": ["The gradients are for atoms at rest. Vzz is the tensor's principal value of largest size. A coupling is the size of eQVzz/h, for the isotope's tabulated quadrupole moment Q (Stone, IAEA, INDC(NDS)-0833, 2021). A site's number counts its element's sites in the structure's order.", "Spin–orbit coupling is left out, which can move the gradients at and beside Pt. In our tests it moved some heavy elements' by next to nothing, and Bi's in Bi₂Se₃ by over half.", "We haven't compared a gradient at Pt with measurement, so the known error doesn't cover it."], "caution": "Some of these results are doubtful; see the notes after them.", "structure": {"cell": {"a": 12.038, "b": 4.5, "c": 16.56, "beta": 107.54}, "sites": [["Ba", "4i", 0.0176, 0, 0.3933], ["Ba", "4i", 0.1056, 0, 0.9201], ["Ba", "4i", 0.248, 0, 0.2441], ["Pt", "4i", 0.2786, 0, 0.6141], ["Zn", "4i", 0.306, 0, 0.4619], ["Zn", "4i", 0.4043, 0, 0.9175], ["Zn", "4i", 0.4496, 0, 0.7588]], "relaxed_in": "r²SCAN", "starting_structure": "a calculated one from the Alexandria database"}, "values": {"sites": {"Ba1": {"Vzz_1e21_V_per_m2": 8.11, "asymmetry": 0.56, "isotope": "137Ba", "quadrupole_coupling_size_MHz": 46.3, "highest_NQR_line_MHz": 24.3}, "Ba2": {"Vzz_1e21_V_per_m2": 3.49, "asymmetry": 0.86, "isotope": "137Ba", "quadrupole_coupling_size_MHz": 19.9, "highest_NQR_line_MHz": 11.1}, "Ba3": {"Vzz_1e21_V_per_m2": 6.45, "asymmetry": 0.9, "isotope": "137Ba", "quadrupole_coupling_size_MHz": 36.8, "highest_NQR_line_MHz": 20.7}, "Pt": {"Vzz_1e21_V_per_m2": -15.6, "asymmetry": 0.96, "Vzz_axis": "towards a neighbouring Zn"}, "Zn1": {"Vzz_1e21_V_per_m2": 4.98, "asymmetry": 0.52, "isotope": "67Zn", "quadrupole_coupling_size_MHz": 14.7, "highest_NQR_line_MHz": 4.21}, "Zn2": {"Vzz_1e21_V_per_m2": -5.44, "asymmetry": 0.53, "isotope": "67Zn", "quadrupole_coupling_size_MHz": 16.1, "highest_NQR_line_MHz": 4.59}, "Zn3": {"Vzz_1e21_V_per_m2": -6.89, "asymmetry": 0.73, "isotope": "67Zn", "quadrupole_coupling_size_MHz": 20.3, "highest_NQR_line_MHz": 5.62}}}, "ground_state": {"method": "r²SCAN", "program": "dft", "energy_above_hull_meV_per_atom": 46, "magnetic_order": "none"}, "notes_on_the_results": {"notes": ["By Löwdin's projections in the DFT code, Pt's d orbitals hold 9.29 electrons, and dxy + dx²−y² − (dxz + dyz)/2 − dz² is +0.01, with z along the axis of Vzz. These counts move charge from anions to cations, so they compare only between sites with like neighbours, and to about 0.03 electron. A positive imbalance makes Vzz more positive, but uneven p orbitals, which aren't counted, often outweigh it.", "The gradient at Pt is what is left of large parts that cancel.", "At Ba1, Ba2, Ba3, Zn1, Zn2 and Zn3, a coarser mesh of k-points may change the gradient by up to a quarter, or by 0.04 × 10²¹ V/m² where it is small.", "Where the asymmetry is near 1, Vzz's sign and axis say little."]}, "run_times": {"this_property": ["r²SCAN single point with electric field gradients (14 atoms, 480 k-points): 38 s on 16 vCPUs (Intel Xeon).", "r²SCAN single point with electric field gradients on a coarser k-mesh as a check (14 atoms, 225 k-points): 69 s on 4 vCPUs (Intel Xeon).", "r²SCAN single point (14 atoms, 225 k-points): 19 s on 16 vCPUs (AMD EPYC).", "Together these used 20 vCPU-minutes."]}}